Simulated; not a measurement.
{"formula": "Cs4CoO4", "space_group": "I-42m", "property": "Bader charges", "method": {"name": "r²SCAN+U+rVV10 (U = 2.3 eV on Co), with Bader's analysis of the density", "program": "our DFT code", "known_error": "In our tests on over 100 crystals, our DFT code's and VASP's mean charges of an element differed by 0.01 e in the median, and by about 0.3 e at most, in perchlorates, where our DFT code's match a calculation with all the electrons."}, "notes": ["A Bader charge is not an oxidation state: in a salt it's usually smaller, and in an alloy it also counts how the atoms share the space.", "Our own script averages the atoms' charges, and gives any maximum of the density on a bond between two like atoms of a non-metal or metalloid to those atoms.", "The remaining notes are on the crystal's structure and ground state.", "In our tests on oxides, the gap in r²SCAN with a U missed measured ones by 0.5 eV on average, and was about as often too wide as too narrow.", "r²SCAN+U+rVV10 can choose the wrong magnetic order, or give one to a crystal that really has none."], "values": {"mean_charges_e": {"Cs": 0.81, "Co": 1.63, "O": -1.22}, "mean_basin_volumes_Å3": {"Cs": 39.0, "Co": 9.7, "O": 20.2}}, "structure": {"cell": {"a": 6.928, "c": 10.921}, "sites": [["Cs", "4c", 0, 0.5, 0], ["Cs", "4e", 0, 0, 0.3092], ["Co", "2a", 0, 0, 0], ["O", "8i", 0.1494, 0.1494, 0.0978]], "relaxed_in": "r²SCAN+U+rVV10 (U = 2.3 eV on Co)", "starting_structure": "a calculated one from the Alexandria database"}, "ground_state": {"method": "r²SCAN+U+rVV10", "program": "our DFT code", "energy_above_hull_meV_per_atom": 116, "magnetic_order": "antiferromagnetic"}, "notes_on_the_results": {"notes": ["The basins leave out 6% of the cell, where the density is under 0.001 electrons per bohr³.", "The remaining notes are on the crystal's structure and ground state.", "The crystal lies 116 meV per atom above another structure of this formula, one built by analogy with a form of Cs₄FeO₄, in space group P2_1/c."]}, "run_times": {"this_property": ["Our DFT code, r²SCAN+U+rVV10 single point with Bader charges (18 atoms, 108 k-points, spin-polarised): 83 s on 16 vCPUs (Intel Xeon)."]}}